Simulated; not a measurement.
{"material": "amorphous SiO₂/largely crystalline HfO₂ with an oxide layer of 50% Ce and 50% Yb, at 3.6×10¹⁴ cations/cm²", "family": "thinner and thicker dipole layers between amorphous silica and largely crystalline hafnia", "design": {"dopant": "Ce", "codopant": "Yb", "share": 50, "cations": 4}, "added_cations_1e14_per_cm2": {"Ce": 1.81, "Yb": 1.81}, "method": "Learned potentials made this structure. NEP89 quenched the two films, and PET-MAD relaxed them, and then, with every mass set to 25 u, melted the middle of the stack at 5000 K, held it at 3200 K for 4.5 ps, cooled it to 1400 K in 9 ps and then to 100 K, and relaxed it. r²SCAN in VASP at 420 eV (PAW, Γ point, dipole correction) then relaxed it for up to 12 steps, towards 0.12 eV/Å. Atoms tagged 0 stayed where the potentials put them, and those tagged 2 moved as one body. A threshold shift is the vacuum step of a blank, which is the same stack with a layer of HfO₂, less this stack's. The learned potential is poor for open 4f shells, so it melted Lu in place of Yb, and only the DFT relaxation tells the two apart. There Yb is trivalent, with its 4f electrons held in the core, so their levels are left out of the gap. Our DFT code has no PAW file of Eu, Gd or Yb with 4f in the core, so VASP calculated these cells. The undoped ones are our DFT code's. The blank's layer has as many cations as this one. What HSE06 adds to the blank is taken from a blank with eight. No cell was tested for whether bonds still join the silica to the hafnia.", "check_against_measurements": "At this dose the method failed its check. With La, Al and Y, mean shifts from the blank were 0.165 V off, where predicting no shift gives 0.166, though the three came out in the measured order. From the stack with no layer, which wasn't the check's zero, they were 0.05 V off. The measured values were interpolated or scaled from other doses, and the other elements and quantities are unchecked at this one. No measured shift was compared for Ce. No measured shift was compared for Yb.", "limits": "There is no silicon channel, gate metal or fixed charge, and the layer was put at the interface by hand. The potentials have no explicit long-range electrostatics. PET-MAD's energies favour large dipoles more than r²SCAN's do, so it probably exaggerates differences between layers. The slab's free faces can set its gap. The melt's height is fixed by an assumed volume for each oxide, which the added thickness mostly repeats.", "note": "This is one small glass. Its step scatters from glass to glass by 0.6 to 1.2 V, depending on the layer, so only the mean of many is a prediction. A state's shares are of its weight inside VASP's PAW spheres, and another division would give other shares.", "zero_of_the_shifts": "The blank only adds HfO₂ to HfO₂, which should shift nothing, yet its vacuum step lies 0.21 ± 0.05 V from that of the stack with no layer, for an unknown cause. So the zero of these shifts is unsure by about that much, and those from the blank were mostly more negative than the measured ones.", "threshold_shift_of_all_cells_V": {"mean": -0.228, "standard_error": 0.074, "cells": 122, "mean_from_the_stack_with_no_layer": -0.015}, "r2SCAN": {"vacuum_step_hafnia_less_silica_eV": -1.93, "slab_gap_eV": 1.611, "highest_filled_state_shares": {"O": 0.9, "Si": 0.0, "Hf": 0.01, "Ce": 0.01, "Yb": 0.08}, "lowest_empty_state_shares": {"O": 0.01, "Si": 0.0, "Hf": 0.0, "Ce": 0.99, "Yb": 0.0}, "threshold_shift_V": 0.317, "largest_force_left_eV_per_angstrom": 0.108, "dopants": {"Ce": {"effective_coordination_number": 4.93, "oxygen_bond_angstrom": 2.227, "share_of_its_oxygens_on_Si": 0.36, "share_of_its_oxygens_on_Hf": 0.73}, "Yb": {"effective_coordination_number": 5.09, "oxygen_bond_angstrom": 2.192, "share_of_its_oxygens_on_Si": 0.45, "share_of_its_oxygens_on_Hf": 0.64}}, "Si_O_Si_bridges": 43, "oxygens_on_one_Si": 10, "O_O_bonds": 0}, "structure_from_the_learned_potentials": {"cell_angstrom": [10.5, 10.5, 28.0], "elements": "O O O O O O Si O O O O Si O Si O O O O O O Si Si O O O Si O O Si Si O O Si O O O Si Si O O O Si O Si O Si O O O O O Si Si Si O O Si Si O Si O Si O Si O O O Si O O O Si O Hf Hf O O Hf O Hf Hf O O Hf O O Hf O O O O O Hf Hf Hf O O O O O O Hf O Hf O O O Hf O Hf O Hf Hf Hf O O Hf O O O O O O Hf O O O O O O O O Hf O O O Hf Hf O O Hf Hf O O O O Ce O O O Yb Yb O Ce O", "tags": "01110010100100101010101110010100001011001011010001100111001001001101110112221122112222222111111122212222122211122111112121111222112112212122211111111111111", "positions_angstrom": [[5.513, 0.102, 5.636], [9.705, 0.659, 9.95], [9.906, 6.085, 12.208], [6.177, 7.241, 10.66], [1.048, 9.253, 6.399], [4.401, 6.578, 8.524], [4.392, 3.666, 9.812], [0.268, 1.223, 5.595], [9.305, 8.703, 14.707], [9.171, 1.807, 7.581], [7.974, 6.078, 5.467], [6.245, 1.367, 11.316], [6.774, 4.021, 6.445], [9.333, 6.546, 8.208], [7.842, 1.601, 11.513], [2.059, 8.61, 8.713], [9.259, 9.871, 12.177], [5.366, 3.629, 8.526], [9.378, 6.671, 9.79], [2.837, 3.448, 9.086], [5.106, 7.648, 9.498], [8.251, 4.642, 6.245], [4.405, 4.801, 10.934], [5.737, 6.401, 13.291], [1.712, 2.711, 14.215], [6.03, 10.327, 8.65], [4.247, 4.987, 6.482], [6.197, 0.141, 10.225], [10.263, 1.562, 8.733], [2.289, 8.527, 10.318], [8.074, 7.434, 7.654], [4.642, 2.486, 6.228], [9.298, 1.867, 5.961], [9.106, 3.44, 5.523], [10.399, 1.628, 12.371], [2.879, 0.58, 6.135], [8.492, 9.233, 13.458], [8.957, 5.042, 13.05], [4.71, 0.629, 8.109], [7.489, 8.835, 5.54], [7.493, 10.418, 14.01], [4.408, 0.924, 6.519], [1.057, 7.711, 10.93], [3.568, 9.058, 12.604], [7.22, 0.104, 7.596], [0.734, 2.896, 12.928], [5.75, 8.758, 8.413], [9.016, 5.047, 7.634], [2.831, 7.26, 6.579], [1.668, 3.328, 11.635], [2.563, 9.704, 11.474], [1.318, 0.357, 6.515], [1.547, 7.996, 7.306], [1.506, 3.739, 10.06], [7.437, 7.29, 17.032], [1.07, 5.294, 10.116], [7.268, 7.373, 6.22], [4.265, 6.544, 6.902], [7.622, 8.035, 12.77], [5.257, 3.793, 6.914], [1.049, 0.831, 8.052], [6.167, 7.638, 12.256], [5.643, 7.14, 6.26], [7.098, 10.354, 5.984], [3.561, 9.841, 14.075], [3.821, 8.007, 10.411], [0.276, 7.023, 7.588], [9.292, 0.837, 11.517], [5.225, 8.995, 12.404], [0.271, 2.954, 9.375], [8.124, 0.929, 5.323], [0.112, 6.41, 10.813], [7.461, 2.202, 16.871], [0.395, 1.873, 22.247], [0.396, 7.128, 22.245], [5.648, 3.026, 22.668], [3.801, 9.427, 17.107], [7.366, 0.849, 18.521], [9.149, 8.277, 22.67], [9.146, 9.712, 21.141], [0.303, 0.887, 18.495], [9.082, 10.077, 18.938], [2.14, 8.275, 22.671], [7.395, 7.129, 22.25], [7.395, 0.623, 20.66], [3.895, 0.623, 20.658], [2.146, 4.462, 21.148], [5.646, 8.277, 22.677], [9.146, 5.835, 22.618], [5.69, 4.587, 18.901], [5.539, 1.942, 18.618], [7.318, 4.743, 16.922], [3.682, 7.881, 15.023], [1.724, 8.649, 17.507], [5.713, 8.538, 17.394], [10.418, 7.565, 17.842], [7.399, 3.35, 20.853], [3.895, 5.874, 20.663], [0.398, 5.866, 20.665], [5.678, 8.556, 15.268], [0.397, 3.34, 20.856], [3.895, 7.125, 22.249], [5.642, 0.585, 22.615], [2.144, 9.71, 21.14], [1.947, 7.766, 15.785], [0.395, 8.59, 20.847], [2.148, 5.833, 22.619], [5.647, 4.466, 21.144], [5.306, 2.559, 10.713], [3.92, 0.669, 18.381], [4.656, 6.678, 16.524], [5.645, 9.714, 21.146], [9.149, 4.464, 21.147], [7.207, 5.947, 18.58], [5.561, 7.139, 18.873], [9.1, 4.944, 18.934], [5.62, 3.254, 16.961], [2.108, 10.002, 19.054], [2.143, 3.022, 22.676], [5.634, 9.923, 19.001], [3.896, 3.348, 20.859], [0.301, 4.641, 16.95], [2.232, 1.81, 18.119], [3.912, 5.75, 18.437], [3.8, 4.227, 17.037], [9.144, 0.583, 22.614], [3.896, 8.597, 20.86], [0.395, 0.616, 20.662], [7.155, 10.006, 16.986], [9.098, 2.156, 18.872], [7.394, 5.876, 20.666], [4.487, 1.632, 16.322], [6.64, 6.018, 15.239], [9.146, 3.025, 22.673], [5.644, 5.835, 22.618], [5.588, 1.449, 12.816], [7.396, 1.879, 22.243], [0.58, 5.827, 18.544], [7.395, 8.597, 20.859], [2.144, 0.58, 22.612], [3.894, 1.875, 22.244], [9.081, 3.436, 17.338], [2.186, 4.628, 19.061], [8.388, 5.701, 14.442], [2.357, 7.041, 18.538], [10.076, 3.919, 13.444], [1.969, 3.084, 16.323], [5.761, 4.245, 14.926], [3.18, 7.568, 13.138], [0.39, 10.066, 17.008], [9.068, 8.888, 16.736], [5.657, 4.209, 12.586], [0.007, 2.12, 16.777], [5.603, 0.268, 14.675], [7.666, 4.486, 12.265]]}, "structure_after_r2SCAN": {"cell_angstrom": [10.5, 10.5, 28.0], "elements": "O O O O O O Si O O O O Si O Si O O O O O O Si Si O O O Si O O Si Si O O Si O O O Si Si O O O Si O Si O Si O O O O O Si Si Si O O Si Si O Si O Si O Si O O O Si O O O Si O Hf Hf O O Hf O Hf Hf O O Hf O O Hf O O O O O Hf Hf Hf O O O O O O Hf O Hf O O O Hf O Hf O Hf Hf Hf O O Hf O O O O O O Hf O O O O O O O O Hf O O O Hf Hf O O Hf Hf O O O O Ce O O O Yb Yb O Ce O", "tags": "01110010100100101010101110010100001011001011010001100111001001001101110112221122112222222111111122212222122211122111112121111222112112212122211111111111111", "positions_angstrom": [[5.513, 0.102, 5.636], [9.7, 0.612, 9.895], [9.941, 5.987, 12.184], [6.195, 7.174, 10.574], [1.048, 9.253, 6.399], [4.401, 6.578, 8.524], [4.379, 3.642, 9.79], [0.268, 1.223, 5.595], [9.385, 8.545, 14.54], [9.171, 1.807, 7.581], [7.974, 6.078, 5.467], [6.282, 1.351, 11.288], [6.774, 4.021, 6.445], [9.333, 6.546, 8.208], [7.879, 1.559, 11.488], [2.059, 8.61, 8.713], [9.284, 9.762, 12.035], [5.366, 3.629, 8.526], [9.379, 6.676, 9.793], [2.837, 3.448, 9.086], [5.109, 7.647, 9.469], [8.251, 4.642, 6.245], [4.364, 4.768, 10.916], [5.729, 6.312, 13.146], [1.701, 2.606, 14.109], [6.03, 10.327, 8.65], [4.247, 4.987, 6.482], [6.21, 0.121, 10.221], [10.263, 1.562, 8.733], [2.278, 8.52, 10.3], [8.074, 7.434, 7.654], [4.642, 2.486, 6.228], [9.298, 1.867, 5.961], [9.106, 3.44, 5.523], [10.424, 1.521, 12.32], [2.879, 0.58, 6.135], [8.557, 9.086, 13.309], [8.939, 4.968, 12.989], [4.71, 0.629, 8.109], [7.489, 8.835, 5.54], [7.554, 10.251, 13.899], [4.408, 0.924, 6.519], [1.061, 7.702, 10.946], [3.63, 9.017, 12.456], [7.22, 0.104, 7.596], [0.696, 2.829, 12.853], [5.75, 8.758, 8.413], [9.016, 5.047, 7.634], [2.831, 7.26, 6.579], [1.619, 3.339, 11.601], [2.585, 9.733, 11.401], [1.318, 0.357, 6.515], [1.547, 7.996, 7.306], [1.494, 3.752, 10.024], [7.33, 7.161, 16.847], [1.085, 5.313, 10.052], [7.268, 7.373, 6.22], [4.265, 6.544, 6.902], [7.672, 7.895, 12.647], [5.257, 3.793, 6.914], [1.049, 0.831, 8.052], [6.197, 7.557, 12.156], [5.643, 7.14, 6.26], [7.098, 10.354, 5.984], [3.6, 9.772, 13.945], [3.832, 8.02, 10.408], [0.276, 7.023, 7.588], [9.306, 0.76, 11.456], [5.298, 8.944, 12.322], [0.25, 2.955, 9.377], [8.124, 0.929, 5.323], [0.123, 6.395, 10.795], [7.307, 2.064, 16.592], [0.234, 1.706, 21.935], [0.235, 6.961, 21.933], [5.487, 2.859, 22.357], [3.694, 9.242, 16.793], [7.218, 0.73, 18.249], [8.989, 8.111, 22.358], [8.986, 9.546, 20.829], [0.166, 0.731, 18.211], [8.922, 9.916, 18.638], [1.98, 8.109, 22.359], [7.234, 6.962, 21.938], [7.234, 0.457, 20.349], [3.734, 0.457, 20.347], [1.985, 4.295, 20.836], [5.485, 8.11, 22.366], [8.985, 5.668, 22.307], [5.533, 4.437, 18.617], [5.418, 1.799, 18.386], [7.187, 4.595, 16.695], [3.593, 7.826, 14.865], [1.564, 8.486, 17.222], [5.582, 8.367, 17.192], [10.279, 7.434, 17.585], [7.238, 3.183, 20.542], [3.735, 5.708, 20.351], [0.238, 5.7, 20.354], [5.676, 8.306, 15.075], [0.236, 3.174, 20.544], [3.734, 6.959, 21.938], [5.482, 0.419, 22.303], [1.984, 9.544, 20.828], [1.836, 7.573, 15.537], [0.235, 8.424, 20.535], [1.988, 5.667, 22.308], [5.486, 4.3, 20.832], [5.326, 2.54, 10.696], [3.803, 0.526, 18.08], [4.534, 6.545, 16.333], [5.484, 9.547, 20.834], [8.989, 4.297, 20.836], [7.064, 5.781, 18.326], [5.428, 6.978, 18.651], [8.953, 4.77, 18.659], [5.494, 3.144, 16.727], [1.976, 9.828, 18.75], [1.983, 2.856, 22.365], [5.464, 9.774, 18.723], [3.735, 3.182, 20.547], [0.118, 4.521, 16.676], [2.096, 1.642, 17.888], [3.764, 5.627, 18.17], [3.682, 4.098, 16.789], [8.984, 0.416, 22.302], [3.736, 8.43, 20.549], [0.234, 0.45, 20.35], [6.979, 9.88, 16.731], [8.932, 1.994, 18.587], [7.234, 5.709, 20.354], [4.4, 1.464, 16.143], [6.543, 5.97, 15.065], [8.985, 2.858, 22.362], [5.483, 5.668, 22.306], [5.643, 1.403, 12.793], [7.235, 1.713, 21.931], [0.42, 5.692, 18.266], [7.234, 8.431, 20.547], [1.984, 0.414, 22.3], [3.734, 1.709, 21.932], [8.925, 3.29, 17.066], [2.009, 4.467, 18.732], [8.323, 5.628, 14.363], [2.198, 6.882, 18.255], [10.014, 3.802, 13.414], [1.815, 3.027, 16.186], [5.649, 4.166, 14.753], [3.193, 7.533, 12.971], [0.251, 9.924, 16.735], [8.925, 8.764, 16.53], [5.646, 4.13, 12.5], [-0.12, 1.999, 16.558], [5.656, 0.119, 14.572], [7.664, 4.42, 12.177]]}, "run_times": ["melt and quench of 2 cells with the learned potential PET-MAD, 64 runs (155 atoms): 1,972 to 4,486 s each on 4 vCPUs (AMD EPYC, Intel Xeon).", "r²SCAN relaxation in VASP, 128 runs (155 atoms): 1,279 to 12,850 s each on 16 vCPUs (AMD EPYC, Intel Xeon).", "HSE06 single point in VASP, 4 runs (155 atoms): 1,274 to 2,523 s each on 16 vCPUs (AMD EPYC, Intel Xeon)."]}